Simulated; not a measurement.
{"formula": "Mn3NbO8", "space_group": "Cc", "property": "magnetic ordering temperature, exchange couplings and magnons", "method": {"name": "r²SCAN+U (U = 1.7 eV on Mn) fit to collinear orders' energies, with a classical Monte Carlo", "program": "The DFT code and UppASD 6.0.2", "known_error": "On oxides and fluorides with a U it was mostly too low, and came within a quarter of the measured ordering temperature for 7 of 9 in our first test but only 1 of 11 in a second, where it gave 0.1 to 2 times the measured one, and it was far too high for a ferromagnetic iodide."}, "notes": ["These values belong to the calculated collinear order, which may well not be the real one, and another order would have others.", "The couplings are from the energies of collinear orders, with the relaxed crystal held. 22 runs were made, in cells of up to 48 atoms. The k-meshes have 45 to 75 points.", "The model leaves out anisotropy, which can hold a collinear order against a small gain.", "The Curie–Weiss temperature is much rougher than an ordering temperature, and can have the wrong sign where couplings compete.", "A coupling's neighbours are the number of such pairs that an atom of its first site has, on average.", "With a U the couplings and magnons may still be too strong. Classical spins order too low, which can hide that in the temperature.", "An element's sites are numbered as they come in the structure.", "The remaining notes are on the crystal's structure and ground state.", "In our tests on oxides, the gap in r²SCAN with a U missed measured ones by 0.5 eV on average, and was about as often too wide as too narrow.", "r²SCAN+U can choose the wrong magnetic order, or give one to a crystal that really has none.", "With a U, an order of the d orbitals can distort a crystal far more than it really does."], "caution": "Some of these results are doubtful; see the notes after them.", "values": {"curie_temperature_K": null, "mean_field_temperature_K": null, "curie_weiss_temperature_K": 33, "model_keeps_the_order": false, "magnon_bandwidth_meV": null, "mean_spins_with_what_they_induce_μB": {"Mn2": 3.0, "Mn3": 4.0, "Mn1": 3.0}, "chief_couplings": [{"pair": "Mn2–Mn1", "distance_Å": 2.83, "neighbours": 1, "J_meV": 19.8}, {"pair": "Mn2–Mn1", "distance_Å": 2.93, "neighbours": 1, "J_meV": 3.9}, {"pair": "Mn2–Mn3", "distance_Å": 2.9, "neighbours": 1, "J_meV": -12.2}, {"pair": "Mn2–Mn3", "distance_Å": 2.93, "neighbours": 1, "J_meV": -3.5}, {"pair": "Mn2–Mn3", "distance_Å": 4.99, "neighbours": 1, "J_meV": 1.4}, {"pair": "Mn2–Mn3", "distance_Å": 5.02, "neighbours": 1, "J_meV": -2.6}, {"pair": "Mn3–Mn1", "distance_Å": 2.91, "neighbours": 1, "J_meV": 11.1}, {"pair": "Mn3–Mn1", "distance_Å": 4.97, "neighbours": 1, "J_meV": -2.2}, {"pair": "Mn3–Mn1", "distance_Å": 5.04, "neighbours": 1, "J_meV": 2.2}]}, "structure": {"cell": {"a": 5.753, "b": 10.128, "c": 9.239, "beta": 91.41}, "sites": [["Mn", "4a", 0, 0.0842, 0], ["Mn", "4a", 0.0088, 0.4138, 0.4998], ["Mn", "4a", 0.2559, 0.1642, 0.5057], ["Nb", "4a", 0.262, 0.3316, 0.2194], ["O", "4a", 0.0066, 0.4239, 0.117], ["O", "4a", 0.0338, 0.2656, 0.3794], ["O", "4a", 0.2483, 0.4817, 0.3871], ["O", "4a", 0.2495, 0.0003, 0.9067], ["O", "4a", 0.2577, 0.1681, 0.1115], ["O", "4a", 0.2606, 0.3318, 0.6032], ["O", "4a", 0.485, 0.431, 0.1214], ["O", "4a", 0.4914, 0.2772, 0.3698]], "relaxed_in": "r²SCAN+U (U = 1.7 eV on Mn)", "starting_structure": "a calculated one from the Materials Project"}, "ground_state": {"method": "r²SCAN+U", "program": "dft", "energy_above_hull_meV_per_atom": 82, "magnetic_order": "ferromagnetic"}, "notes_on_the_results": {"notes": ["They are fitted to E = −Σ J e·e over pairs of unit vectors, so a positive J favours parallel spins. There are 16 couplings, out to 5.0 Å, which take in those of longer bonds. Of the couplings, 7 are too small to tell from none, and taken as none. The fit has no separate term for one bond within that reach, at 5.04 Å, so its coupling is either missing or taken in by others. The fit misses the energies by 0.50 meV per spin, where those energies span 32 meV per spin. With only 7 of the couplings it misses by 0.72, so the others may be standing in for something else, and the results are rough. One of the orders lies 7.0 meV per spin below the calculated order.", "All of one atom's couplings add up to: Mn2 +6.74, Mn3 −5.78, Mn1 +34.8 meV.", "Cooled in UppASD, the model ends in a spiral or canted state, 9.2 meV per spin below this order. That gain is 60.7% of the cooled state's energy. In that state the Mn2–Mn3 pairs at 2.90 Å that are parallel in this order have a mean cosine of −0.92, and the Mn2–Mn3 pairs at 2.93 Å that are parallel in this order have a mean cosine of −0.51.", "In a classical Monte Carlo (UppASD) the cooled state orders at 17 K, against 118 K in mean field. Since that state isn't the collinear order that was calculated, neither of its temperatures is given as a value. In one direction its order has next to no stiffness, since its layers or chains are hardly coupled or since couplings cancel, and a lone layer or chain of such spins never quite orders. So the Monte Carlo's figure is only an estimate: the temperature at which the order spreads across the finite sample that was simulated, or across one of its layers. Whether and where the real crystal orders would depend on its anisotropy and on quantum fluctuations, which are left out.", "With the same couplings, quantum spins that all had one S would have mean-field and Curie–Weiss temperatures (S + 1)/S times as large as these classical ones. But the model's moments differ in size, and if the real spins do too, no such factor holds.", "The remaining notes are on the crystal's structure and ground state.", "The crystal's relaxation began in space group P6_3mc with 24 atoms in the primitive cell, and didn't keep that symmetry."]}, "run_times": {"this_property": ["r²SCAN+U single point, 22 runs (spin-polarised): from 24 s (24 atoms, 75 k-points) to 2.8 min (48 atoms, 45 k-points) on 16 vCPUs (Intel Xeon), summing to 28 min.", "UppASD, classical Heisenberg Monte Carlo temperature scan with the model's ground state (6 spins and 18 couplings per cell, supercells of some thousands of spins): 2.7 min on 16 vCPUs (AMD EPYC).", "Together these used 8.1 vCPU-hours."]}}